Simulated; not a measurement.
{"formula": "SrHAt", "space_group": "P4/nmm", "property": "effective masses", "method": {"name": "r²SCAN+rVV10 without spin–orbit coupling or phonons, as the bare bands' conductivity masses, averaged over each edge's carriers at 300 K", "program": "The DFT code and BoltzTraP2 26.3.1", "known_error": "Without spin–orbit coupling, masses in compounds of Tl, Pb, Bi, Po or At can be far off, and in our tests on two lead chalcogenides were about four times the measured ones or more."}, "notes": ["A carrier's mass is the harmonic mean over directions.", "The distance to the next band is the least at one k-point, among the states within 0.1 eV of the edge.", "Spin–orbit coupling on its heavy atoms can change the masses markedly.", "The remaining notes are on the crystal's structure and ground state.", "Nearly all the compounds of At from which the hull is built are copies of like elements' compounds, so a missing competing phase is likelier than usual.", "Spin–orbit coupling, left out unless a result names it, is strong in At. In our r²SCAN tests it raised four astatides' formation energies by 0.2 eV per At atom, lowered KAtF₄'s by as much, and narrowed the astatides' gaps by up to 0.9 eV.", "The gap in r²SCAN+rVV10 is typically 20 to 30% too narrow, by our tests.", "With spin–orbit coupling a gap in r²SCAN+rVV10 is usually too narrow, so it needn't be nearer the real one than the gap without."], "structure": {"origin_choice": 2, "cell": {"a": 4.338, "c": 8.863}, "sites": [["Sr", "2c", 0.25, 0.25, 0.1434], ["H", "2a", 0.75, 0.25, 0], ["At", "2c", 0.25, 0.25, 0.6717]], "relaxed_in": "r²SCAN+rVV10", "starting_structure": "a guess, made by putting other elements into another crystal's structure, with its cell estimated from like compounds, by learned potentials and a fit to DFT's volumes"}, "values": {"electron_mass_mₑ": 0.43, "electron_masses_by_direction_mₑ": {"in the ab plane": 0.51, "along c": 0.33}, "electron_density_of_states_mass_mₑ": 0.7, "effective_density_of_conduction_states_at_300_K_per_cm3": 1.5e+19, "conduction_bottom_at": "M", "distance_to_the_next_conduction_band_eV": 0.0, "hole_mass_mₑ": 0.62, "hole_masses_by_direction_mₑ": {"in the ab plane": 1.4, "along c": 0.29}, "hole_density_of_states_mass_mₑ": 0.8, "effective_density_of_valence_states_at_300_K_per_cm3": 1.8e+19, "valence_top_at": "Z", "distance_to_the_next_valence_band_eV": 0.45}, "ground_state": {"method": "r²SCAN+rVV10", "program": "dft", "energy_above_hull_meV_per_atom": 0, "magnetic_order": "none"}, "notes_on_the_results": {"notes": ["Two bands meet at the conduction bottom, to within 5 meV."]}, "run_times": {"this_property": ["r²SCAN+rVV10 single point with band energies, 4 runs (6 atoms, 64 k-points): from 14 s (bands at 40 k-points) to 30 s (bands at 148 k-points) on 4 vCPUs (Intel Xeon), summing to 90 s.", "r²SCAN+rVV10 single point with band energies, 2 runs (6 atoms, 64 k-points, bands at 320 k-points): 5 to 16 s each on 16 vCPUs.", "BoltzTraP2, band interpolation and Boltzmann transport (6 atoms, 3 bands, 452 irreducible k-points): 12 s on 4 vCPUs (Intel Xeon).", "Together these used 12 vCPU-minutes."]}}